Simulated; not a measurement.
{"formula": "CsLiNpBr6", "space_group": "P-31c", "property": "relaxed structure and formation energy", "method": {"name": "r²SCAN+U (U = 1 eV on Np)", "program": "dft", "known_error": "On 18 oxides and halides of Np and Pu in our tests, each left out of the fit of its elements' energies, it missed measured formation enthalpies by 0.04 eV per atom on average, but, partly against estimated enthalpies, it put some halides 0.05 to 0.27 too low."}, "notes": ["A learned potential took the relaxation's first steps, and DFT finished it. No distortion of lower symmetry was looked for, except any that an order of spins or orbitals brings, so the crystal may be unstable against one.", "The values with spin–orbit coupling rest on a further run, with no atom moved and the spins started along c. All the others leave it out.", "The hull is built from a list of measured and predicted phases of these elements, in the same method. Most of those were relaxed by a learned potential and then loosely by DFT, which in a few left the potential's cell as it was.", "The energies of the metals with a U, and of O₂, F₂ and Cl₂, each have a shift that is fitted to measured formation enthalpies.", "In our tests on halides, partly against estimated enthalpies, the method favoured trivalent Np too much, by up to 0.25 eV per atom, which bears on the energy above the hull.", "The formation energy is relative to bcc Cs, bcc Li, Np's fitted energy and solid Br₂.", "Our list of phases has no other structure of this formula, so none was compared.", "The moments on neptunium are the spins alone, without the orbital moment, which opposes the spin and is usually as large or larger. The real moments on neptunium, and their order, may be quite different, or they may vanish.", "Neptunium has no stable isotope, so this crystal is radioactive.", "The formation energy isn't corrected for spin–orbit coupling.", "In our tests on NpO₂ and PuO₂, the gap in r²SCAN+U was 0.9 to 1.4 eV too narrow (against the measured gaps in McCleskey et al., J. Appl. Phys. 113, 013515, 2013).", "With spin–orbit coupling a gap in r²SCAN+U is usually too narrow, so it needn't be nearer the real one than the gap without.", "r²SCAN+U can choose the wrong magnetic order, or give one to a crystal that really has none."], "caution": "Some of these results are doubtful; see the notes after them.", "structure": {"cell": {"a": 7.124, "c": 16.564}, "sites": [["Cs", "2b", 0, 0, 0], ["Li", "2c", "1/3", "2/3", 0.25], ["Np", "2d", "2/3", "1/3", 0.25], ["Br", "12i", -0.0005, 0.3632, 0.6542]], "relaxed_in": "r²SCAN+U (U = 1 eV on Np)", "before_relaxation": {"source": "a calculated one from the Alexandria database", "space_group": "P-31c", "cell": {"a": 7.241, "c": 16.36}, "sites": [["Cs", "2b", 0, 0, 0], ["Li", "2c", "1/3", "2/3", 0.25], ["Np", "2d", "2/3", "1/3", 0.25], ["Br", "12i", 0.0017, 0.3723, 0.6523]]}}, "values": {"formation_energy_eV_per_atom": -1.778, "energy_above_hull_meV_per_atom": 30, "band_gap_eV": 2.17, "gap_is_direct": false, "least_direct_gap_eV": 2.19, "density_g_per_cm3": 3.91, "volume_Å3_per_atom": 40.45, "magnetic_order": "ferromagnetic", "kind_of_order_is_decided_in_this_method": false, "net_moment_μB_per_formula_unit": 3.0, "band_gap_with_spin_orbit_eV": 1.98, "dimensions_of_bonding": 3, "is_polar": false, "nearest_neighbours_Å": {"Li–Br": 2.77, "Np–Br": 2.78, "Cs–Br": 3.64}, "neighbours": {"Cs": "6 Br at 3.64 Å [CsBr₆ octahedron, angles 76 to 104°]", "Li": "6 Br at 2.77 Å [LiBr₆ octahedron, angles 84 to 95°]", "Np": "6 Br at 2.78 Å [NpBr₆ octahedron, angles 84 to 95°]", "Br": "1 Li at 2.77 Å, 1 Np at 2.78 Å and 1 Cs at 3.64 Å"}, "lowest_mixture_of_other_formulas": [{"formula": "Cs2NpBr6", "space_group": "I4/mmm", "share_of_atoms": 0.5, "formation_energy_eV_per_atom": -1.923, "structure_is_from": "the Materials Project"}, {"formula": "Li2NpBr6", "space_group": "P-31c", "share_of_atoms": 0.5, "formation_energy_eV_per_atom": -1.693, "structure_is_by_analogy": true}], "energy_above_that_mixture_meV_per_atom": 30}, "notes_on_the_results": {"notes": ["Through its 6 Br, Li shares edges with 3 Np. Through its 6 Br, Np shares edges with 3 Li. That count leaves out Cs.", "The magnetic order is undecided, since the lowest states are too close to rank with confidence. The spins lie 7.1 Å or more apart and hardly couple, so they would be paramagnetic at all but the lowest temperatures.", "Occupations of the f shells' natural orbitals, out of 1 for each spin, with U = 1 eV on Np: Np, majority 1.00 × 3, 0.16 × 3, 0.00 and minority 0.09 × 3, 0.03 × 3, 0.00. These 5f orbitals are found without spin–orbit coupling, which would mix them, so the real states are combinations of them.", "The electrons with a U may settle in several states, and this is the lowest that a search found in this cell.", "The band gap is indirect, from Γ to M. Both edges of the gap belong to the majority spin. The least direct gap within one spin lies at M."]}, "run_times": {"relaxation_and_ground_state": ["The learned potential PET-OMat, first guess at the structure, which DFT may not use (18 atoms): 13 s on 4 vCPUs (AMD EPYC).", "r²SCAN+U single point, 7 runs (18 atoms): from 42 s (12 k-points, spin-polarised, light settings) to 2.1 min (32 k-points, spin-polarised, light settings) on 4 vCPUs (Intel Xeon), summing to 9.3 min.", "r²SCAN+U single point, 4 runs (36 atoms, 16 k-points, spin-polarised, light settings): 39 to 77 s each on 16 vCPUs (Intel Xeon), summing to 3.8 min.", "r²SCAN+U search for the lowest filling of the orbitals, 2 runs (18 atoms, 4 k-points, spin-polarised, light settings): 28 to 29 s each on 4 vCPUs (Intel Xeon).", "r²SCAN+U relaxation, 3 runs (18 atoms, spin-polarised): from 73 s (75 k-points, 2 steps) to 3.8 min (32 k-points, 9 steps) on 16 vCPUs (Intel Xeon), summing to 6.7 min.", "r²SCAN+U single point with band energies, 4 runs (18 atoms, spin-polarised): from 30 s (12 k-points, bands at 12 k-points) to 63 s (75 k-points, bands at 30 k-points) on 16 vCPUs (Intel Xeon), summing to 3.4 min.", "r²SCAN+U+SOC single point with band energies, 2 runs (18 atoms, 12 k-points): 3.1 min (bands at 12 k-points) and 8.1 min (with a search for the band edges over many further k-points) on 16 vCPUs.", "Together these used 7.4 vCPU-hours."]}}